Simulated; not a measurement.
{"material": "amorphous SiO₂/largely crystalline HfO₂ with an oxide layer of 50% La and 50% Sr", "family": "dipole layers between amorphous silica and largely crystalline hafnia", "design": {"dopant": "La", "codopant": "Sr", "share": 50}, "added_cations_1e14_per_cm2": {"La": 3.63, "Sr": 3.63}, "method": "Learned potentials made this structure. NEP89 quenched the two films, and PET-MAD relaxed them, and then, with every mass set to 25 u, melted the middle of the stack at 5000 K, held it at 3200 K for 4.5 ps, cooled it to 1400 K in 9 ps and then to 100 K, and relaxed it. r²SCAN at 500 eV (PAW, Γ point, dipole correction) then relaxed it for up to 12 steps, towards 0.12 eV/Å. Atoms tagged 0 stayed where the potentials put them, and those tagged 2 moved as one body. The undoped stacks' and crystalline oxides' values were calculated beforehand in the DFT code, with the same PAW files. A threshold shift is the vacuum step of a blank, which is the same stack with a layer of HfO₂, less this stack's.", "check_against_measurements": "This method missed its check: for six elements, differences between mean shifts were 0.32 V off, where 0.25 was allowed and predicting no change gives 0.44. That supports a large change's direction, and not its size. The other quantities are unchecked. Measured with Sr alone, in other stacks: the most negative of five caps of unknown dose (Kirsch et al., Applied Physics Letters, 2008), whose shifts were 0.25 to 0.6 V in size (Sivasubramani et al., VLSI Symposium 2007).", "limits": "There is no silicon channel, gate metal or fixed charge, and the layer was put at the interface by hand. The potentials have no explicit long-range electrostatics. PET-MAD's energies favour large dipoles more than r²SCAN's do, so it probably exaggerates differences between layers. The slab's free faces can set its gap. The melt's height is fixed by an assumed volume for each oxide, which the added thickness mostly repeats.", "note": "This is one small glass. Its step scatters from glass to glass by 0.6 to 1.2 V, depending on the layer, so only the mean of many is a prediction. A state's shares are as the DFT code divides it among the atoms, and another division would give other shares.", "zero_of_the_shifts": "The blank only adds HfO₂ to HfO₂, which should shift nothing, yet its vacuum step lies 0.26 ± 0.05 V from that of the stack with no layer, for an unknown cause. So the zero of these shifts is unsure by about that much, and those from the blank were mostly more negative than the measured ones.", "threshold_shift_of_all_cells_V": {"mean": -0.976, "standard_error": 0.083, "cells": 127, "mean_from_the_stack_with_no_layer": -0.716}, "r2SCAN": {"vacuum_step_hafnia_less_silica_eV": -1.963, "slab_gap_eV": 3.172, "highest_filled_state_shares": {"O": 0.95, "Si": 0.03, "Hf": 0.0, "La": 0.0, "Sr": 0.02}, "lowest_empty_state_shares": {"O": 0.4, "Si": 0.0, "Hf": 0.6, "La": 0.0, "Sr": 0.0}, "threshold_shift_V": 0.611, "largest_force_left_eV_per_angstrom": 0.105, "dopants": {"La": {"effective_coordination_number": 4.98, "oxygen_bond_angstrom": 2.415, "share_of_its_oxygens_on_Si": 0.5, "share_of_its_oxygens_on_Hf": 0.5}, "Sr": {"effective_coordination_number": 4.3, "oxygen_bond_angstrom": 2.48, "share_of_its_oxygens_on_Si": 0.53, "share_of_its_oxygens_on_Hf": 0.47}}, "Si_O_Si_bridges": 42, "oxygens_on_one_Si": 12, "O_O_bonds": 0}, "structure_from_the_learned_potentials": {"cell_angstrom": [10.5, 10.5, 29.0], "elements": "O O O O Si O O Si O Si O Si O O O O O Si Si O O Si Si Si O Si O O O Si O O O Si Si O O O Si O Si O O Si O Si O O Si O O O O O Si O O O O O O Si O Si Si O O O Si O O Si O O Hf O O O O O Hf O Hf Hf O O O Hf Hf O Hf Hf O O Hf Hf O O O O O O O O O Hf O O Hf Hf O O O O O O O Hf O O O Hf Hf Hf O Hf Hf O O O Hf O O O Hf O O O Hf O Hf O Hf O La La O O O O Sr O O O La O Sr Sr O La Sr O", "tags": "111010101100111010101010011111110101000001110000000000011001110011110001112212122212112122222111111122121221212212112121112111222212211221112122111111111111111111", "positions_angstrom": [[5.05, 4.413, 11.117], [7.903, 8.28, 9.587], [2.125, 0.674, 11.955], [5.884, 2.443, 5.41], [3.107, 1.754, 11.265], [0.564, 1.267, 5.325], [9.796, 1.974, 12.135], [8.22, 1.629, 8.21], [8.782, 5.896, 9.137], [6.351, 4.138, 12.061], [4.979, 0.571, 7.176], [3.121, 4.092, 7.593], [4.466, 7.775, 15.23], [1.325, 8.127, 11.489], [2.823, 5.93, 11.393], [8.508, 2.124, 5.171], [5.503, 9.627, 13.989], [9.2, 8.319, 5.788], [2.843, 7.543, 11.339], [8.0, 7.351, 5.182], [5.741, 1.095, 9.645], [5.835, 0.018, 8.429], [10.37, 7.803, 12.194], [1.862, 1.843, 8.688], [3.276, 1.653, 5.542], [4.522, 7.692, 9.002], [8.556, 1.896, 9.748], [3.288, 4.759, 9.091], [2.721, 3.342, 11.374], [3.516, 4.634, 10.707], [9.885, 4.026, 10.538], [5.373, 6.9, 10.089], [7.012, 6.582, 7.458], [8.972, 5.345, 10.641], [3.934, 6.487, 6.08], [3.141, 8.116, 9.839], [9.583, 1.3, 7.407], [5.411, 6.386, 5.386], [4.66, 1.943, 6.36], [0.157, 7.94, 5.138], [6.974, 6.236, 5.857], [3.889, 8.058, 12.504], [3.119, 1.524, 9.649], [9.849, 2.406, 10.613], [1.915, 0.639, 7.596], [9.534, 1.0, 5.804], [1.792, 3.168, 7.725], [2.84, 7.321, 5.221], [8.152, 7.243, 8.419], [7.395, 0.229, 8.022], [2.162, 9.77, 5.335], [4.149, 7.168, 7.522], [7.429, 4.682, 5.539], [3.195, 5.057, 6.305], [1.643, 8.293, 5.718], [6.885, 10.499, 11.788], [7.558, 5.143, 11.48], [9.048, 9.944, 5.536], [7.467, 2.858, 7.452], [9.773, 6.465, 11.477], [6.837, 2.612, 11.685], [1.976, 0.562, 13.624], [4.41, 3.12, 7.449], [1.981, 0.748, 5.95], [6.101, 1.255, 11.194], [0.595, 1.772, 9.708], [5.333, 9.094, 8.834], [4.588, 1.426, 11.888], [7.337, 3.072, 5.844], [9.196, 7.953, 7.39], [1.437, 8.235, 7.315], [4.096, 8.775, 13.992], [4.334, 0.432, 19.333], [9.279, 4.887, 14.782], [2.234, 0.5, 23.434], [0.482, 6.899, 23.858], [7.607, 7.639, 13.942], [2.238, 9.747, 21.85], [7.288, 0.321, 19.227], [5.735, 9.754, 21.846], [9.234, 0.501, 23.432], [5.735, 7.227, 22.047], [9.082, 9.982, 19.797], [5.734, 0.504, 23.43], [7.338, 2.001, 15.105], [9.159, 8.844, 18.15], [5.734, 1.977, 22.04], [6.573, 8.432, 15.442], [7.486, 8.341, 22.33], [7.485, 4.459, 23.803], [5.734, 5.754, 23.435], [0.486, 3.087, 22.332], [3.986, 4.458, 23.806], [9.477, 6.433, 19.184], [7.744, 7.327, 18.41], [0.528, 2.422, 18.132], [2.096, 8.835, 18.039], [4.245, 5.572, 19.36], [0.135, 7.496, 13.727], [2.368, 3.51, 17.963], [0.485, 4.457, 23.803], [9.235, 7.222, 22.037], [7.476, 8.407, 20.218], [7.488, 6.901, 23.857], [0.482, 3.643, 20.037], [7.486, 3.091, 22.329], [2.235, 7.22, 22.044], [10.393, 1.894, 16.381], [3.984, 8.339, 22.334], [9.037, 4.509, 19.652], [7.485, 9.709, 23.805], [0.483, 9.706, 23.8], [7.604, 6.855, 16.411], [2.235, 1.97, 22.042], [9.877, 1.053, 19.051], [3.977, 8.55, 20.177], [3.983, 6.9, 23.862], [5.711, 4.23, 19.646], [9.236, 1.973, 22.042], [7.129, 5.513, 18.949], [3.958, 3.134, 20.187], [2.457, 4.634, 19.685], [3.984, 3.09, 22.332], [9.331, 6.767, 15.024], [4.396, 1.193, 16.477], [2.419, 9.875, 19.667], [2.234, 5.75, 23.435], [5.734, 4.505, 21.848], [3.984, 1.65, 23.858], [3.986, 9.708, 23.807], [3.883, 2.013, 18.139], [7.484, 1.651, 23.855], [9.232, 9.75, 21.847], [0.446, 0.39, 14.012], [5.754, 9.59, 19.655], [9.236, 4.499, 21.846], [0.485, 1.648, 23.861], [9.194, 3.556, 17.969], [0.456, 7.642, 18.3], [2.009, 1.105, 18.74], [9.234, 5.753, 23.429], [1.718, 6.212, 18.826], [0.486, 8.336, 22.329], [2.237, 4.499, 21.85], [6.831, 8.067, 11.539], [8.76, 0.241, 13.448], [6.009, 4.193, 13.617], [5.579, 3.208, 17.943], [0.073, 7.062, 16.492], [2.874, 9.799, 14.166], [0.586, 9.179, 9.089], [9.358, 9.012, 11.911], [7.495, 3.316, 20.275], [2.635, 1.952, 14.128], [5.084, 1.66, 14.457], [0.498, 8.905, 20.15], [7.16, 4.344, 15.808], [3.799, 7.218, 17.67], [7.845, 9.856, 15.669], [8.145, 1.233, 17.094], [0.34, 3.063, 14.311], [6.014, 8.454, 17.911]]}, "structure_after_r2SCAN": {"cell_angstrom": [10.5, 10.5, 29.0], "elements": "O O O O Si O O Si O Si O Si O O O O O Si Si O O Si Si Si O Si O O O Si O O O Si Si O O O Si O Si O O Si O Si O O Si O O O O O Si O O O O O O Si O Si Si O O O Si O O Si O O Hf O O O O O Hf O Hf Hf O O O Hf Hf O Hf Hf O O Hf Hf O O O O O O O O O Hf O O Hf Hf O O O O O O O Hf O O O Hf Hf Hf O Hf Hf O O O Hf O O O Hf O O O Hf O Hf O Hf O La La O O O O Sr O O O La O Sr Sr O La Sr O", "tags": "111010101100111010101010011111110101000001110000000000011001110011110001112212122212112122222111111122121221212212112121112111222212211221112122111111111111111111", "positions_angstrom": [[5.056, 4.29, 10.918], [7.89, 8.298, 9.56], [2.08, 0.652, 11.943], [5.884, 2.443, 5.41], [3.062, 1.737, 11.263], [0.564, 1.267, 5.325], [9.762, 1.995, 12.12], [8.22, 1.629, 8.21], [8.828, 5.92, 9.135], [6.305, 4.111, 11.939], [4.979, 0.571, 7.176], [3.121, 4.092, 7.593], [4.457, 7.765, 15.154], [1.307, 8.03, 11.396], [2.9, 5.906, 11.423], [8.508, 2.124, 5.171], [5.41, 9.71, 13.998], [9.2, 8.319, 5.788], [2.853, 7.517, 11.306], [8.0, 7.351, 5.182], [5.732, 1.095, 9.643], [5.835, 0.018, 8.429], [10.351, 7.869, 12.131], [1.862, 1.843, 8.688], [3.276, 1.653, 5.542], [4.537, 7.685, 8.993], [8.546, 1.956, 9.738], [3.228, 4.78, 9.078], [2.7, 3.33, 11.382], [3.501, 4.6, 10.673], [9.931, 4.064, 10.557], [5.389, 6.884, 10.072], [7.012, 6.582, 7.458], [8.97, 5.353, 10.638], [3.934, 6.487, 6.08], [3.159, 8.095, 9.819], [9.583, 1.3, 7.407], [5.411, 6.386, 5.386], [4.66, 1.943, 6.36], [0.157, 7.94, 5.138], [6.974, 6.236, 5.857], [3.869, 8.102, 12.463], [3.113, 1.521, 9.649], [9.848, 2.436, 10.603], [1.915, 0.639, 7.596], [9.534, 1.0, 5.804], [1.792, 3.168, 7.725], [2.84, 7.321, 5.221], [8.152, 7.243, 8.419], [7.395, 0.229, 8.022], [2.162, 9.77, 5.335], [4.149, 7.168, 7.522], [7.429, 4.682, 5.539], [3.195, 5.057, 6.305], [1.643, 8.293, 5.718], [6.83, 10.46, 11.788], [7.53, 5.078, 11.384], [9.048, 9.944, 5.536], [7.467, 2.858, 7.452], [9.625, 6.516, 11.551], [6.799, 2.557, 11.735], [1.916, 0.539, 13.612], [4.41, 3.12, 7.449], [1.981, 0.748, 5.95], [6.057, 1.221, 11.198], [0.592, 1.795, 9.709], [5.34, 9.09, 8.826], [4.541, 1.385, 11.879], [7.337, 3.072, 5.844], [9.196, 7.953, 7.39], [1.437, 8.235, 7.315], [4.048, 8.798, 13.96], [4.304, 0.399, 19.24], [9.198, 4.994, 14.545], [2.235, 0.465, 23.265], [0.482, 6.863, 23.689], [7.671, 7.932, 13.905], [2.238, 9.711, 21.681], [7.26, 0.294, 19.123], [5.736, 9.719, 21.677], [9.234, 0.466, 23.263], [5.735, 7.192, 21.878], [9.073, 9.962, 19.616], [5.735, 0.468, 23.262], [7.211, 2.158, 15.021], [9.162, 8.795, 18.003], [5.735, 1.942, 21.872], [6.529, 8.574, 15.446], [7.486, 8.305, 22.161], [7.486, 4.423, 23.634], [5.735, 5.718, 23.266], [0.487, 3.051, 22.163], [3.986, 4.422, 23.638], [9.467, 6.419, 19.058], [7.745, 7.298, 18.277], [0.506, 2.381, 17.947], [2.088, 8.804, 17.882], [4.243, 5.499, 19.159], [0.124, 7.67, 13.681], [2.367, 3.469, 17.794], [0.485, 4.421, 23.634], [9.236, 7.187, 21.868], [7.455, 8.368, 20.056], [7.488, 6.865, 23.688], [0.481, 3.596, 19.883], [7.486, 3.055, 22.16], [2.235, 7.184, 21.875], [10.293, 1.928, 16.229], [3.984, 8.303, 22.165], [9.049, 4.502, 19.51], [7.486, 9.673, 23.636], [0.484, 9.671, 23.632], [7.607, 6.913, 16.268], [2.235, 1.934, 21.874], [9.826, 1.053, 18.88], [3.97, 8.495, 20.006], [3.983, 6.864, 23.693], [5.724, 4.184, 19.476], [9.236, 1.937, 21.874], [7.123, 5.482, 18.79], [3.966, 3.09, 20.025], [2.45, 4.583, 19.513], [3.985, 3.054, 22.163], [9.314, 6.847, 14.909], [4.388, 1.07, 16.419], [2.407, 9.834, 19.51], [2.235, 5.714, 23.267], [5.735, 4.47, 21.679], [3.985, 1.614, 23.689], [3.987, 9.672, 23.638], [3.854, 1.956, 18.029], [7.484, 1.616, 23.687], [9.233, 9.715, 21.678], [0.387, 0.38, 13.994], [5.735, 9.556, 19.504], [9.236, 4.464, 21.677], [0.485, 1.612, 23.692], [9.217, 3.604, 17.814], [0.455, 7.612, 18.16], [1.986, 1.054, 18.571], [9.235, 5.717, 23.26], [1.709, 6.183, 18.716], [0.486, 8.3, 22.16], [2.238, 4.463, 21.682], [6.842, 8.066, 11.503], [8.73, 0.207, 13.441], [5.872, 4.313, 13.459], [5.622, 3.108, 17.802], [0.086, 6.976, 16.375], [2.774, 9.752, 14.154], [0.54, 9.174, 9.081], [9.418, 9.11, 11.769], [7.51, 3.278, 20.103], [2.571, 1.933, 14.11], [5.023, 1.704, 14.4], [0.495, 8.884, 19.996], [7.066, 4.497, 15.52], [3.781, 7.191, 17.54], [7.706, 10.054, 15.704], [7.941, 1.506, 17.083], [0.272, 3.112, 14.174], [6.003, 8.452, 17.742]]}, "run_times": ["melt and quench of 2 cells with the learned potential PET-MAD, 64 runs (162 atoms): 2,197 to 5,242 s each on 4 vCPUs (AMD EPYC, Intel Xeon).", "r²SCAN relaxation, 128 runs (162 atoms): 117 to 1,333 s each on 16 vCPUs (AMD EPYC, Intel Xeon).", "HSE06 single point, 4 runs (162 atoms): 443 to 691 s each on 16 vCPUs (AMD EPYC)."]}